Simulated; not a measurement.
{"film": "amorphous Ga–Zn oxide (Ga:Zn = 1:1)", "defect": "an oxygen vacancy", "method": "Plane-wave PAW DFT in VASP 6.6.1, with the potentials In_d, Ga_d_GW, Zn, O and H, at 450 eV, in a periodic amorphous cell of about 72 metal atoms, made self-consistent at the one k-point (¼, ¼, ¼). Each run begins with a rough one in PBEsol, which in a charged cell gives a BRMIX warning, as it starts from neutral atoms. Every run is a single point at a structure that r²SCAN relaxed in our DFT code, in a cell that a learned potential had quenched. A defect's structure is a minimum from a search about one site. It needn't be the lowest there, nor its charge the stable one. The cell has one defect for about 100 O, and a uniform background cancels any charge. Its O are matched to the perfect film's by the least movement, which also names any vacant site, and a distance from the defect is from the nearest of that site and its H. r²SCAN and LAK are meta-GGAs, and HSE06 is a screened hybrid. A quadrupole coupling, as NMR sees it, is C_Q = eQV_zz/h, where V_zz is the largest principal value in size of the electric field gradient at the nucleus, with the atoms at rest and no spin. η is that tensor's asymmetry, from 0 to 1, and near 1 the sign of C_Q means little. Q is 2.85783 for ²H, −25.58 for ¹⁷O, 772 for ¹¹⁵In, 107 for ⁷¹Ga and 122 for ⁶⁷Zn, in mb (Pyykkö, Mol. Phys. 116, 1328, 2018), the last good to 8%. The cores are frozen, so their polarisation is left out. The atoms described are any H, any hydroxyl's O, the nearest metal to any H on metal and, where electrons are trapped, the nearby metal or pair of metals whose spheres gain most s electrons in r²SCAN. Beside an H, those must also match the metals that hold the electrons in our DFT code. If that leaves no O or no metal, the most changed one is added, which is that within 4 Å whose 1s level the defect moves most, up or down. In, Ga and Zn count as bonded to O within 2.65, 2.35 and 2.5 Å, and to H within 2.45, 2.2 and 2.25, and H to O within 1.3.", "film's_making": "The film is modelled by 8 cubic, periodic and stoichiometric cells of 162 atoms, with no surface and no hydrogen of their own. A learned potential cooled each from a melt, at 10 K/ps from 1,900 to 700 K, at no pressure. r²SCAN relaxed the cells to zero pressure, though a cube keeps a shear stress of about 1 GPa, and aged them: it put a vacancy (neutral, and +2) or a proton at each O, or a hydride beside each metal atom, relaxed, undid that and relaxed again, and kept any form that was over 0.04 eV lower with no O–O or metal–metal bond. A wider search can still find lower ones. A sputtered or ALD film isn't made so, and its structure may differ.", "known_errors": "Against PySCF's r²SCAN with all electrons in 11 small molecules, the gradients at In, Ga and Zn were on average 10 to 12% too small with the usual potentials, and 2 to 4% with semicore ones, which free the next s and p shells. With either they were about 4% too small at O, and 3% too large at H. In four cells of amorphous InGaZnO₄, semicore potentials raised In's by 10%, Ga's by 9% and Zn's by 4%. No value here is corrected for that. In five defects' cells with the usual potentials, a cutoff of 600 eV or four k-points moved an element's in r²SCAN by under 1% on average. No larger cell was tried, and no second code has repeated a film.", "lab_check": "Against seven measured couplings of Zn, Ga and O in crystalline oxides and hydroxides, r²SCAN's median miss was 20%, which misses our bar of 15%, LAK's 20% and HSE06's 18%. r²SCAN's were 20 to 26% too small at three Ga, 43% at the one Zn, and up to 17% too large at three O. With semicore potentials, which we tried afterwards, its median miss was 18%. We found none at In or H, or in a film.", "series": "Quadrupole couplings: oxygen vacancies in amorphous Ga–Zn oxide (Ga:Zn = 1:1)", "cell": {"name": "cell 6, site 107", "atoms_with_no_defect": "Ga36 Zn36 O90", "side_Å": 12.66, "film's_density_g/cm³": 5.17}, "charge": "0", "metals_about_the_vacant_site_in_the_perfect_film": "Ga2Zn", "atoms_within_4_Å_of_the_defect_or_described_below,_by_their_numbers_in_this_cell,_xyz_in_Å": "the vacant site: 0.00 0.00 0.00; Ga 17: -0.71 -1.16 -0.08; Zn 53: 1.60 -0.92 -0.27; Ga 4: -0.87 1.59 0.80; O 84: -1.91 0.05 0.76; O 103: 1.08 1.84 0.62; O 81: -1.48 -1.41 -1.81; O 119: 0.17 -0.80 2.96; O 75: 2.91 0.13 -1.12; O 146: -0.76 -3.01 0.45; O 80: -1.12 3.05 -0.34; Ga 1: -0.08 -1.44 -2.98; O 160: 1.47 -2.01 -2.22; Ga 26: 1.74 2.76 -0.89; O 130: 2.26 -2.35 1.10; O 100: -1.36 2.09 2.49; Ga 30: 2.24 1.74 2.11; Ga 23: 1.85 -1.39 2.70; O 151: 2.93 0.07 2.35; O 98: -2.12 1.56 -2.81; O 153: 0.98 2.70 -2.59; Zn 58: -0.64 0.86 3.82; Zn 64: -3.27 0.12 2.30", "nuclei": [{"nucleus": "¹⁷O of atom 84", "is": "the most changed O within 4 Å", "neighbours_(and_how_many_O_each_metal_has)": "Ga at 1.87 Å (4 O), Ga at 1.90 Å (3 O), Zn at 2.05 Å (4 O)", "from_the_defect_Å": 2.06, "in_the_perfect_film": "Ga at 1.82 Å (4 O), Ga at 1.93 Å (5 O), Zn at 1.97 Å (4 O)", "moved_from_there_Å": 0.99, "in_the_perfect_film_in_r²SCAN": {"C_Q_MHz": 4.53, "η": 0.74}, "C_Q_MHz": {"r²SCAN": 6.0, "LAK": 5.66, "HSE06": 6.13}, "η": {"r²SCAN": 0.34, "LAK": 0.36, "HSE06": 0.34}}, {"nucleus": "⁶⁷Zn of atom 53", "is": "a metal with a share of the trapped electrons", "neighbours": "O at 1.88, 2.09 and 2.23 Å; nearest metal Ga at 2.34 Å", "from_the_defect_Å": 1.87, "in_the_perfect_film": "O at 1.90, 1.95, 1.98 and 2.09 Å; nearest metal Zn at 2.80 Å", "moved_from_there_Å": 0.12, "s_electrons_gained_in_r²SCAN": 0.12, "in_the_perfect_film_in_r²SCAN": {"C_Q_MHz": 19.2, "η": 0.73}, "C_Q_MHz": {"r²SCAN": -33.4, "LAK": -34.1, "HSE06": -35.0}, "η": {"r²SCAN": 0.64, "LAK": 0.64, "HSE06": 0.62}}, {"nucleus": "⁷¹Ga of atom 17", "is": "a metal with a share of the trapped electrons", "neighbours": "O at 1.90, 1.90 and 1.92 Å; nearest metal Zn at 2.34 Å", "from_the_defect_Å": 1.37, "in_the_perfect_film": "O at 1.80, 1.82, 1.84 and 1.89 Å; nearest metal Ga at 2.80 Å", "moved_from_there_Å": 0.62, "s_electrons_gained_in_r²SCAN": 0.12, "in_the_perfect_film_in_r²SCAN": {"C_Q_MHz": 9.1, "η": 0.32}, "C_Q_MHz": {"r²SCAN": -16.8, "LAK": -18.3, "HSE06": -18.4}, "η": {"r²SCAN": 0.71, "LAK": 0.65, "HSE06": 0.66}}], "other_atoms_within_4_Å": {"columns": "the atom (and its neighbours), its distance from the defect in Å, C_Q in MHz in the perfect film in r²SCAN, the same here in r²SCAN, LAK and HSE06, and η here in r²SCAN", "rows": ["Ga 4 (4 O) 1.98 24.7 20.9 21.0 21.8 0.73", "O 103 (Ga3) 2.22 5.74 6.24 5.99 6.41 0.27", "O 81 (Ga2Zn) 2.73 4.23 4.24 3.88 4.37 0.28", "O 119 (GaZn2) 3.07 4.65 4.68 4.42 4.83 0.81", "O 75 (GaZn2) 3.12 -2.62 -3.24 -2.98 -3.43 0.80", "O 146 (Ga2Zn) 3.14 5.58 4.96 4.60 5.12 0.39", "O 80 (Ga2Zn) 3.26 4.80 5.01 4.69 5.16 0.30", "Ga 1 (4 O) 3.31 18.5 18.9 19.1 19.8 0.13", "O 160 (GaZn3) 3.33 -3.34 -3.56 -3.38 -3.76 0.31", "Ga 26 (4 O) 3.39 -15.7 -12.0 -12.1 -12.6 0.88", "O 130 (GaZn3) 3.44 1.56 2.15 2.01 2.24 0.23", "O 100 (GaZn2) 3.52 5.49 5.27 5.07 5.38 0.14", "Ga 30 (4 O) 3.54 -11.4 -9.8 -9.8 -10.2 0.80", "Ga 23 (4 O) 3.56 17.4 14.4 14.4 -15.2 0.98", "O 151 (Ga2Zn) 3.76 5.25 5.42 5.06 5.61 0.42", "O 98 (GaZn2) 3.85 4.83 4.98 4.68 5.15 0.36", "O 153 (GaZn3) 3.87 -2.85 -2.77 -2.62 -2.90 0.95", "Zn 58 (4 O) 3.96 -26.5 -25.7 -26.0 -26.8 0.52", "Zn 64 (4 O) 4.00 -17.6 -13.9 -14.1 -14.2 0.82"]}, "run_times": ["r²SCAN ground state, with core levels and field gradients, in VASP, 2 runs (161 to 162 atoms): 529 to 662 s each on 16 vCPUs (AMD EPYC).", "LAK ground state, with core levels and field gradients, in VASP (161 atoms): 1,012 s on 16 vCPUs (AMD EPYC).", "HSE06 ground state, with core levels and field gradients, in VASP (161 atoms): 3,795 s on 16 vCPUs (AMD EPYC)."]}